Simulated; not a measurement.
{"series": "Crystals of Yb with 3 ligands bound by 5 C", "what_changes": "the ligands, or the crystal's form", "about": "These values are gathered from the members' own records, and the series may have further members that aren't given here. A pair of members is compared in the methods that have both. The methods disagree on it if two put it in opposite orders, each by more than any stated margin, and it's otherwise too close to tell if one is within that margin. Signs are counted likewise. A percentage is null where the mean size is within the margin. Agreement between methods doesn't show that they're right.", "quantities": [{"quantity": "the static energy of sublimation, in kJ/mol", "methods_and_checks": ["Plane-wave PAW DFT in VASP 6.6.1, at 520 eV, without spin–orbit coupling. rev-vdW-DF2 relaxed the crystal, with its cell and in its starting symmetry unless a mode at Γ proved clearly unstable, and the free molecule. r²SCAN-D4, r²SCAN+rVV10 and, in all but the dearest crystals, PBE0-D4 are single points on those structures. The compound is taken to stay this crystal and to evaporate whole: melting, other crystal forms, the loss of a ligand and decomposition weren't calculated, so a value doesn't show that it can be sublimed. In a check against measurements, rev-vdW-DF2 met our marks for enthalpies and temperatures, but missed our mark for changes between like compounds. They're mostly halides, carbonyls, cyclopentadienyls and β-diketonates, with no amide or alkoxide. Some vibrations, single points and gases' shapes were redone after its first scores. On 69 measured crystals the enthalpy's mean error was 13% in rev-vdW-DF2, 13% in r²SCAN-D4, 19% in r²SCAN+rVV10 and 11% in PBE0-D4, with biases of +8%, +3%, +17% and +3%. Part of that is the measurements', as two of one compound differ by 13% on average, in the 39 that have several. In rev-vdW-DF2 the change between 92 like pairs was off by 14 kJ/mol (81% of its mean size), with the right sign in 40 of the 53 changes of 10 kJ/mol or more. On 29, the kelvins at which a measured pressure is reached were off by 8%, 12%, 8% and 12%, in that order of methods, and the pressures by a mean 1.0, 1.6, 1.0 and 1.7 powers of ten. For the 16 metal-organics, hypothetical packings included, log10 of the calculated pressure over the measured one averaged +1.2, +1.9, +0.1 and +2.4, and 9 M(acac)3's entropies of sublimation were 12 to 20% too high, which r²SCAN+rVV10's high enthalpies offset. Hypothetical packings were off by 24% in 25 enthalpies and 15% in 6 temperatures, in rev-vdW-DF2. The worst temperature, ZrBr4's, was off by -44%."], "members": [{"member": "Yb(C5H5)3 (C5H5 is c1cc[cH-]c1) in P2_12_12_1, COD 4107225", "rev-vdW-DF2": 121.1, "r²SCAN-D4": 108.1, "r²SCAN+rVV10": 127.1, "PBE0-D4": 104.6}, {"member": "Yb(C11H21Si2)3 (C11H21Si2 is C[Si](C)(C)c1cc[c-]([Si](C)(C)C)c1) in P2_1/c, COD 4077885", "rev-vdW-DF2": 182.6, "r²SCAN-D4": 154.8, "r²SCAN+rVV10": 180.3, "PBE0-D4": 154.5}], "agreement": {"margin": 2.0, "all methods": {"on_each_member's_sign": {"agree": 2, "disagree": 0}, "on_each_pair's_order": {"agree": 1, "disagree": 0}}, "r²SCAN-D4 against rev-vdW-DF2": {"on_each_member's_sign": {"agree": 2, "disagree": 0}, "on_each_pair's_order": {"agree": 1, "disagree": 0}, "mean_difference": -20.4, "mean_absolute_difference_as_percent_of_the_mean_size": 13.4, "mean_absolute_difference_in_changes_between_members_as_percent_of_their_mean_size": 24.1}, "r²SCAN+rVV10 against rev-vdW-DF2": {"on_each_member's_sign": {"agree": 2, "disagree": 0}, "on_each_pair's_order": {"agree": 1, "disagree": 0}, "mean_difference": 1.85, "mean_absolute_difference_as_percent_of_the_mean_size": 2.7, "mean_absolute_difference_in_changes_between_members_as_percent_of_their_mean_size": 13.5}, "PBE0-D4 against rev-vdW-DF2": {"on_each_member's_sign": {"agree": 2, "disagree": 0}, "on_each_pair's_order": {"agree": 1, "disagree": 0}, "mean_difference": -22.3, "mean_absolute_difference_as_percent_of_the_mean_size": 14.7, "mean_absolute_difference_in_changes_between_members_as_percent_of_their_mean_size": 18.9}}}]}